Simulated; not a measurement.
{"formula": "Ni4As3SeS4", "space_group": "R3", "property": "magnetic ground state among collinear orders", "method": {"name": "r²SCAN", "program": "dft", "known_error": "On metals of V to Ni other than oxides and halides in our tests, it told rightly whether a magnet has a net moment or is an antiferromagnet in 82 of 96, made strong magnets' net moments 14% too large on average, and gave moments to 13 of 22 that have no magnetic order. Its competing phases and elements may have used any of our builds. Put on one zero, their energies agreed within 0.13 meV per atom in nine of ten, but about one magnetic run in fifty ended in another state."}, "notes": ["The moments are spins alone, and a site's is that within a sphere whose radius is about 0.4 of its atom's shortest bond.", "A label such as Ni1 counts that element's sites, in the structure's order.", "Moments that are too large can reverse the polarisation's sign, as they do in iron.", "In our tests r²SCAN made most magnetic metals' net moments too large, a few by over half. A weak moment can be several times too large, and even a large one may not be real."], "caution": "Some of these results are doubtful; see the notes after them.", "values": {"magnetic_order": "ferrimagnetic", "kind_of_order_is_decided_in_this_method": false, "net_moment_μB_per_formula_unit": 0.97, "magnetisation_T": 0.06, "site_moments_μB": {"Ni1": 0.16, "Ni2": [0.74, -0.77], "S1": 0.03, "S2": [0.07, 0.0]}, "spin_polarisation_at_fermi_level_percent": -32, "list_of_orders": [{"order": "the ground state's order (spins opposed in 2/3 of the Ni2–Ni2 pairs at 3.94 Å and 2/3 at 3.99 Å)", "energy_meV_per_magnetic_atom": -28}, {"order": "spins opposed in 2/3 of the Ni2–Ni2 pairs at 3.94 Å and all at 3.99 Å", "energy_meV_per_magnetic_atom": -16.1}, {"order": "spins opposed in 2/3 of the Ni2–Ni2 pairs at 3.94 Å and none at 3.99 Å", "energy_meV_per_magnetic_atom": -12.4}, {"order": "spins opposed in 2/3 of the Ni2–Ni2 pairs at 3.94 Å and 1/3 at 3.99 Å", "energy_meV_per_magnetic_atom": -8.8}, {"order": "parallel spins (0.6 μB on Ni)", "energy_meV_per_magnetic_atom": 0}]}, "structure": {"cell": {"a": 8.118, "c": 9.862}, "sites": [["Ni", "3a", 0, 0, 0], ["Ni", "9b", 0.0087, 0.509, 0.995], ["As", "9b", 0.0124, 0.2547, 0.8686], ["Se", "3a", 0, 0, 0.6091], ["S", "3a", 0, 0, 0.3806], ["S", "9b", 0.0931, 0.6815, 0.7907]], "relaxed_in": "r²SCAN", "starting_structure": "a calculated one, made by putting other elements into a structure from the Materials Project or the Crystallography Open Database and relaxing it with the learned potential PET-OMat"}, "ground_state": {"method": "r²SCAN", "program": "dft", "energy_above_hull_meV_per_atom": 29}, "notes_on_the_results": {"notes": ["By their coarse meshes of k-points, the list's energies can be several meV off.", "The polarisation is averaged over about 0.1 eV, and is negative since it favours the minority spin.", "The magnetic order is undecided, since most of the net moment is that of Ni spins, alone or in chains or layers, on which the other spins' couplings largely cancel, and no order was obtained that differs only in that these alternate. The values are for the one that ends lowest. Spins are opposed in 2/3 of the Ni2–Ni2 pairs at 3.95 Å and in 2/3 at 4.00 Å.", "This is the lowest state found from ten collinear starts. The list's distances and energies, per magnetic atom, are from rougher runs with fewer k-points, on the structure relaxed from parallel spins. With the two compared states relaxed and with the full k-points, this state lies 28 meV per magnetic atom below parallel spins. The list leaves out further states, from −8.2 up. The atoms that count as magnetic here are 3/4 of the Ni.", "By our own fit to the orders' energies, the couplings compete. So a non-collinear order, which this search leaves out, is likely to be lower.", "In its magnetic order, a distortion strains the crystal by up to 0.3%, which is averaged out in the structure that is given."]}}